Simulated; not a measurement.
{"formula": "CaRh2Sn4", "space_group": "Pnma", "property": "Bader charges", "method": {"name": "r²SCAN, with Bader's analysis of the density", "program": "our DFT code", "known_error": "In our tests on over 100 crystals, our DFT code's and VASP's mean charges of an element differed by 0.01 e in the median, and by about 0.3 e at most, in perchlorates, where our DFT code's match a calculation with all the electrons."}, "notes": ["Sites are numbered by element in the order of the structure's list, and are given only where an element's atoms differ by 0.05 e or more.", "A Bader charge is not an oxidation state: in a salt it's usually smaller, and in an alloy it also counts how the atoms share the space.", "Our own script averages the atoms' charges, and gives any maximum of the density on a bond between two like atoms of a non-metal or metalloid to those atoms.", "Electrons between the atoms, as in an electride, count as an atom's unless the density has a maximum there.", "The values leave out spin–orbit coupling."], "values": {"mean_charges_e": {"Ca": 1.35, "Rh": -1.07, "Sn": 0.2}, "charges_of_unlike_sites_e": {"Sn1": 0.49, "Sn2": 0.05, "Sn3": 0.2, "Sn4": 0.04}, "mean_basin_volumes_Å3": {"Ca": 13.7, "Rh": 21.8, "Sn": 22.6}}, "structure": {"cell": {"a": 18.45, "b": 4.424, "c": 7.237}, "sites": [["Ca", "4c", 0.1432, 0.25, 0.0093], ["Rh", "4c", 0.214, 0.25, 0.5199], ["Rh", "4c", 0.4641, 0.25, 0.7548], ["Sn", "4c", 0.0675, 0.25, 0.479], ["Sn", "4c", 0.3062, 0.25, 0.2289], ["Sn", "4c", 0.3174, 0.25, 0.8064], ["Sn", "4c", 0.4672, 0.25, 0.3718]], "relaxed_in": "r²SCAN", "starting_structure": "a calculated one from the Alexandria database"}, "ground_state": {"method": "r²SCAN", "program": "our DFT code", "energy_above_hull_meV_per_atom": 6, "magnetic_order": "none"}, "run_times": {"this_property": ["Our DFT code, r²SCAN single point with Bader charges (28 atoms, 160 k-points): 61 s on 16 vCPUs (Intel Xeon)."]}}